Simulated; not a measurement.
{"material": "amorphous SiO₂/largely crystalline HfO₂ with an oxide layer of Pb", "family": "dipole layers between amorphous silica and largely crystalline hafnia", "design": {"dopant": "Pb", "codopant": null, "share": 50}, "added_cations_1e14_per_cm2": {"Pb": 7.26}, "method": "Learned potentials made this structure. NEP89 quenched the two films, and PET-MAD relaxed them, and then, with every mass set to 25 u, melted the middle of the stack at 5000 K, held it at 3200 K for 4.5 ps, cooled it to 1400 K in 9 ps and then to 100 K, and relaxed it. r²SCAN at 500 eV (PAW, Γ point, dipole correction) then relaxed it for up to 12 steps, towards 0.12 eV/Å. Atoms tagged 0 stayed where the potentials put them, and those tagged 2 moved as one body. The undoped stacks' and crystalline oxides' values were calculated beforehand in the DFT code, with the same PAW files. A threshold shift is the vacuum step of a blank, which is the same stack with a layer of HfO₂, less this stack's.", "check_against_measurements": "This method missed its check: for six elements, differences between mean shifts were 0.32 V off, where 0.25 was allowed and predicting no change gives 0.44. That supports a large change's direction, and not its size. The other quantities are unchecked. No measured shift was compared for Pb.", "limits": "There is no silicon channel, gate metal or fixed charge, and the layer was put at the interface by hand. The potentials have no explicit long-range electrostatics. PET-MAD's energies favour large dipoles more than r²SCAN's do, so it probably exaggerates differences between layers. The slab's free faces can set its gap. The melt's height is fixed by an assumed volume for each oxide, which the added thickness mostly repeats.", "note": "This is one small glass. Its step scatters from glass to glass by 0.6 to 1.2 V, depending on the layer, so only the mean of many is a prediction. A state's shares are as the DFT code divides it among the atoms, and another division would give other shares.", "zero_of_the_shifts": "The blank only adds HfO₂ to HfO₂, which should shift nothing, yet its vacuum step lies 0.26 ± 0.05 V from that of the stack with no layer, for an unknown cause. So the zero of these shifts is unsure by about that much, and those from the blank were mostly more negative than the measured ones.", "threshold_shift_of_all_cells_V": {"mean": -0.876, "standard_error": 0.071, "cells": 128, "mean_from_the_stack_with_no_layer": -0.611}, "r2SCAN": {"vacuum_step_hafnia_less_silica_eV": -0.463, "slab_gap_eV": 3.211, "highest_filled_state_shares": {"O": 0.95, "Si": 0.0, "Hf": 0.03, "Pb": 0.02}, "lowest_empty_state_shares": {"O": 0.42, "Si": 0.01, "Hf": 0.06, "Pb": 0.51}, "threshold_shift_V": -0.453, "largest_force_left_eV_per_angstrom": 0.114, "dopants": {"Pb": {"effective_coordination_number": 3.83, "oxygen_bond_angstrom": 2.399, "share_of_its_oxygens_on_Si": 0.42, "share_of_its_oxygens_on_Hf": 0.85}}, "Si_O_Si_bridges": 42, "oxygens_on_one_Si": 12, "O_O_bonds": 0}, "structure_from_the_learned_potentials": {"cell_angstrom": [10.5, 10.5, 30.0], "elements": "O O O O O O O O O O Si O O Si O Si O Si Si Si O O Si O Si Si O O O O O O O O O Si Si Si Si O O O O Si Si Si Si O O O O O O Si O Si Si Si O Si Si O O O Si O O O O O O O O O Hf O O Hf O O O O Hf Hf O Hf Hf O O O O O O O Hf Hf Hf O O O Hf O O O O Hf O O O O O Hf Hf O O O O Hf O O O Hf Hf O O Hf Hf O O O Hf O Hf O O Hf Hf O Hf O Hf O O O Pb O O O O Pb O Pb Pb O Pb Pb Pb Pb O O", "tags": "1111110101100110011011001100011111101000000011001010110101000101010000002122121222221111211211111221122111122212122222112121221122222111112122111111111111111111", "positions_angstrom": [[10.293, 4.865, 16.048], [9.346, 7.587, 13.435], [8.668, 9.711, 10.588], [0.424, 0.781, 10.723], [9.91, 3.496, 10.417], [0.728, 3.292, 14.171], [4.453, 9.65, 6.99], [1.762, 0.934, 13.619], [8.537, 1.467, 6.541], [9.477, 6.003, 11.338], [5.332, 7.706, 15.263], [7.376, 3.233, 5.228], [0.946, 4.693, 7.23], [5.514, 6.165, 12.618], [6.07, 0.158, 10.855], [6.876, 3.673, 9.152], [5.668, 2.308, 6.753], [4.767, 3.622, 14.223], [0.689, 2.441, 10.471], [7.638, 4.477, 6.269], [7.585, 4.64, 10.214], [6.977, 2.119, 9.587], [7.037, 1.801, 6.014], [3.736, 7.984, 9.049], [1.886, 2.518, 13.316], [10.0, 10.214, 9.806], [4.227, 7.091, 6.642], [0.634, 2.072, 6.822], [2.06, 8.692, 7.123], [9.879, 10.436, 14.112], [4.938, 7.182, 13.745], [7.206, 9.298, 12.751], [4.52, 4.337, 15.634], [1.604, 2.816, 11.748], [1.289, 5.885, 14.024], [10.15, 5.696, 7.254], [8.731, 6.229, 12.786], [1.544, 3.213, 7.559], [5.978, 0.838, 9.4], [6.539, 0.26, 5.637], [0.088, 8.867, 8.956], [5.784, 6.479, 8.619], [7.687, 3.846, 7.767], [4.573, 2.698, 7.879], [7.144, 9.432, 11.161], [5.127, 7.348, 9.819], [0.469, 8.68, 7.374], [9.09, 5.178, 6.129], [6.38, 8.271, 10.314], [5.279, 3.87, 8.794], [5.922, 2.505, 14.376], [10.352, 9.984, 6.598], [4.778, 6.517, 11.177], [0.942, 10.426, 14.605], [9.738, 0.863, 8.728], [0.203, 4.82, 14.477], [5.798, 6.813, 7.012], [9.194, 4.945, 10.142], [4.536, 1.378, 8.835], [9.944, 0.983, 7.128], [3.575, 8.362, 7.46], [7.138, 6.287, 12.569], [6.461, 5.6, 6.182], [3.384, 2.915, 13.704], [6.073, 9.755, 6.853], [5.149, 4.661, 13.019], [9.519, 5.755, 8.747], [6.605, 8.215, 6.701], [3.15, 3.108, 7.219], [6.627, 10.364, 8.269], [1.504, 2.949, 9.147], [10.481, 7.232, 6.857], [4.495, 1.339, 22.954], [6.975, 7.695, 15.375], [0.992, 8.06, 24.344], [0.99, 9.314, 22.761], [8.578, 4.209, 18.21], [6.241, 5.476, 23.244], [3.839, 5.887, 19.196], [0.995, 6.589, 22.956], [6.241, 4.101, 24.714], [7.988, 9.316, 22.761], [9.742, 5.478, 23.244], [4.494, 2.809, 24.346], [2.817, 0.083, 21.127], [1.896, 6.534, 19.631], [8.089, 4.45, 20.244], [8.034, 6.51, 19.283], [7.992, 6.592, 22.954], [2.749, 8.229, 20.265], [8.275, 0.332, 18.782], [0.995, 4.063, 22.764], [6.445, 8.322, 20.421], [6.26, 0.325, 21.155], [0.079, 3.565, 17.617], [0.998, 3.398, 20.667], [9.984, 0.181, 17.492], [2.744, 1.661, 24.771], [2.742, 4.102, 24.722], [0.616, 4.793, 19.327], [8.484, 7.521, 20.861], [9.737, 1.662, 24.771], [2.744, 6.913, 24.772], [2.114, 3.758, 17.214], [0.904, 9.939, 18.659], [4.644, 9.417, 20.612], [2.009, 6.589, 17.648], [6.242, 9.353, 24.719], [7.992, 1.344, 22.945], [4.492, 6.591, 22.952], [10.422, 7.89, 20.326], [9.74, 0.226, 23.245], [3.609, 5.16, 17.233], [6.241, 6.91, 24.771], [9.742, 6.912, 24.77], [4.498, 9.315, 22.759], [4.489, 4.064, 22.763], [2.742, 0.227, 23.244], [6.939, 2.739, 19.888], [9.393, 5.68, 21.235], [0.991, 1.339, 22.961], [4.396, 4.385, 20.415], [4.494, 8.06, 24.343], [9.793, 0.116, 21.142], [2.742, 9.353, 24.713], [7.992, 2.81, 24.34], [8.34, 9.11, 14.592], [6.251, 5.133, 21.041], [7.992, 4.068, 22.758], [6.247, 1.659, 24.768], [7.991, 8.061, 24.345], [9.74, 4.104, 24.715], [6.244, 0.224, 23.243], [4.784, 3.773, 18.424], [9.417, 2.891, 20.768], [1.082, 9.59, 20.587], [8.057, 1.187, 20.586], [9.214, 9.135, 16.492], [0.992, 2.812, 24.348], [2.95, 2.878, 20.32], [2.743, 5.474, 23.248], [9.737, 9.354, 24.716], [7.263, 0.226, 15.041], [4.764, 9.22, 15.444], [6.64, 9.041, 18.16], [4.582, 6.885, 16.453], [4.747, 10.024, 18.761], [1.086, 0.373, 16.151], [9.504, 2.039, 16.712], [2.751, 8.78, 16.806], [1.597, 8.935, 14.533], [8.461, 2.056, 14.537], [2.936, 1.78, 18.309], [2.561, 5.244, 21.157], [8.724, 6.452, 17.087], [5.31, 0.297, 13.816], [1.231, 7.634, 12.783], [6.691, 2.715, 17.657], [0.714, 2.142, 18.969], [9.226, 4.981, 13.719]]}, "structure_after_r2SCAN": {"cell_angstrom": [10.5, 10.5, 30.0], "elements": "O O O O O O O O O O Si O O Si O Si O Si Si Si O O Si O Si Si O O O O O O O O O Si Si Si Si O O O O Si Si Si Si O O O O O O Si O Si Si Si O Si Si O O O Si O O O O O O O O O Hf O O Hf O O O O Hf Hf O Hf Hf O O O O O O O Hf Hf Hf O O O Hf O O O O Hf O O O O O Hf Hf O O O O Hf O O O Hf Hf O O Hf Hf O O O Hf O Hf O O Hf Hf O Hf O Hf O O O Pb O O O O Pb O Pb Pb O Pb Pb Pb Pb O O", "tags": "1111110101100110011011001100011111101000000011001010110101000101010000002122121222221111211211111221122111122212122222112121221122222111112122111111111111111111", "positions_angstrom": [[10.032, 4.86, 15.904], [9.164, 7.469, 13.484], [8.631, 9.701, 10.562], [0.386, 0.785, 10.722], [9.891, 3.511, 10.398], [0.54, 3.192, 14.133], [4.453, 9.65, 6.99], [1.572, 0.85, 13.543], [8.537, 1.467, 6.541], [9.374, 6.048, 11.314], [5.074, 7.644, 15.185], [7.376, 3.233, 5.228], [0.946, 4.693, 7.23], [5.35, 6.079, 12.576], [6.054, 0.148, 10.842], [6.876, 3.673, 9.152], [5.668, 2.308, 6.753], [4.609, 3.559, 14.176], [0.661, 2.443, 10.46], [7.638, 4.477, 6.269], [7.566, 4.639, 10.211], [6.98, 2.117, 9.582], [7.037, 1.801, 6.014], [3.736, 7.984, 9.049], [1.73, 2.438, 13.311], [9.98, 10.207, 9.81], [4.227, 7.091, 6.642], [0.634, 2.072, 6.822], [2.06, 8.692, 7.123], [9.668, 10.33, 13.984], [4.722, 7.094, 13.669], [7.105, 9.207, 12.701], [4.413, 4.31, 15.574], [1.556, 2.814, 11.742], [1.12, 5.764, 13.887], [10.15, 5.696, 7.254], [8.565, 6.157, 12.749], [1.544, 3.213, 7.559], [5.978, 0.838, 9.4], [6.539, 0.26, 5.637], [0.088, 8.867, 8.956], [5.784, 6.479, 8.619], [7.687, 3.846, 7.767], [4.573, 2.698, 7.879], [7.104, 9.402, 11.132], [5.095, 7.326, 9.809], [0.469, 8.68, 7.374], [9.09, 5.178, 6.129], [6.339, 8.254, 10.282], [5.279, 3.87, 8.794], [5.75, 2.429, 14.303], [10.352, 9.984, 6.598], [4.693, 6.468, 11.118], [0.714, 10.355, 14.518], [9.738, 0.863, 8.728], [0.012, 4.733, 14.361], [5.798, 6.813, 7.012], [9.169, 4.958, 10.136], [4.536, 1.378, 8.835], [9.944, 0.983, 7.128], [3.575, 8.362, 7.46], [6.973, 6.195, 12.541], [6.461, 5.6, 6.182], [3.208, 2.825, 13.77], [6.073, 9.755, 6.853], [4.952, 4.57, 12.934], [9.519, 5.755, 8.747], [6.605, 8.215, 6.701], [3.15, 3.108, 7.219], [6.627, 10.364, 8.269], [1.504, 2.949, 9.147], [10.481, 7.232, 6.857], [4.076, 1.189, 22.763], [6.717, 7.618, 15.311], [0.574, 7.91, 24.153], [0.571, 9.164, 22.57], [8.215, 4.107, 18.004], [5.823, 5.325, 23.052], [3.459, 5.782, 19.064], [0.576, 6.438, 22.765], [5.822, 3.951, 24.523], [7.57, 9.166, 22.57], [9.323, 5.327, 23.053], [4.076, 2.658, 24.154], [2.405, -0.047, 20.945], [1.494, 6.41, 19.458], [7.689, 4.334, 20.049], [7.589, 6.381, 19.12], [7.573, 6.441, 22.763], [2.345, 8.087, 20.129], [7.9, 0.316, 18.583], [0.577, 3.912, 22.573], [6.048, 8.214, 20.239], [5.839, 0.207, 20.953], [-0.253, 3.507, 17.417], [0.605, 3.281, 20.483], [9.688, 0.194, 17.393], [2.325, 1.511, 24.58], [2.323, 3.952, 24.531], [0.216, 4.678, 19.14], [8.068, 7.393, 20.693], [9.319, 1.512, 24.58], [2.326, 6.762, 24.581], [1.808, 3.688, 17.031], [0.577, 9.841, 18.511], [4.23, 9.258, 20.43], [1.679, 6.502, 17.491], [5.823, 9.202, 24.528], [7.574, 1.194, 22.754], [4.074, 6.44, 22.761], [10.013, 7.747, 20.106], [9.321, 0.076, 23.054], [3.304, 5.083, 17.104], [5.822, 6.76, 24.58], [9.324, 6.762, 24.579], [4.08, 9.165, 22.568], [4.071, 3.913, 22.572], [2.323, 0.076, 23.053], [6.549, 2.638, 19.706], [8.988, 5.554, 21.046], [0.573, 1.189, 22.77], [4.004, 4.253, 20.245], [4.075, 7.91, 24.152], [9.375, -0.028, 20.948], [2.324, 9.203, 24.522], [7.574, 2.66, 24.149], [8.133, 9.029, 14.569], [5.849, 5.012, 20.869], [7.574, 3.918, 22.567], [5.828, 1.509, 24.577], [7.573, 7.91, 24.154], [9.322, 3.954, 24.524], [5.826, 0.073, 23.052], [4.427, 3.671, 18.282], [9.034, 2.776, 20.569], [0.681, 9.448, 20.422], [7.647, 1.088, 20.412], [8.963, 9.1, 16.435], [0.574, 2.662, 24.157], [2.54, 2.752, 20.12], [2.324, 5.324, 23.057], [9.319, 9.203, 24.525], [7.046, 0.15, 14.947], [4.537, 9.167, 15.341], [6.278, 8.998, 18.002], [4.285, 6.844, 16.363], [4.296, 9.832, 18.561], [0.797, 0.356, 16.051], [9.175, 2.002, 16.475], [2.473, 8.698, 16.771], [1.367, 8.866, 14.473], [8.261, 1.951, 14.308], [2.603, 1.685, 18.104], [2.127, 5.093, 20.97], [8.397, 6.375, 16.98], [5.116, 0.215, 13.734], [1.026, 7.575, 12.727], [6.357, 2.622, 17.431], [0.308, 2.023, 18.722], [9.053, 4.832, 13.562]]}, "run_times": ["melt and quench of 2 cells with the learned potential PET-MAD, 64 runs (160 atoms): 1,930 to 5,071 s each on 4 vCPUs (AMD EPYC, Intel Xeon).", "r²SCAN relaxation, 128 runs (160 atoms): 90 to 915 s each on 16 vCPUs (AMD EPYC, Intel Xeon).", "HSE06 single point, 4 runs (160 atoms): 415 to 471 s each on 16 vCPUs (AMD EPYC)."]}